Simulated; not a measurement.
{"material": "amorphous SiO₂/largely crystalline HfO₂ with an oxide layer of 75% Bi and 25% La", "family": "dipole layers between amorphous silica and largely crystalline hafnia", "design": {"dopant": "La", "codopant": "Bi", "share": 75}, "added_cations_1e14_per_cm2": {"Bi": 5.44, "La": 1.81}, "method": "Learned potentials made this structure. NEP89 quenched the two films, and PET-MAD relaxed them, and then, with every mass set to 25 u, melted the middle of the stack at 5000 K, held it at 3200 K for 4.5 ps, cooled it to 1400 K in 9 ps and then to 100 K, and relaxed it. r²SCAN at 500 eV (PAW, Γ point, dipole correction) then relaxed it for up to 12 steps, towards 0.12 eV/Å. Atoms tagged 0 stayed where the potentials put them, and those tagged 2 moved as one body. The undoped stacks' and crystalline oxides' values were calculated beforehand in the DFT code, with the same PAW files. A threshold shift is the vacuum step of a blank, which is the same stack with a layer of HfO₂, less this stack's.", "check_against_measurements": "This method missed its check: for six elements, differences between mean shifts were 0.32 V off, where 0.25 was allowed and predicting no change gives 0.44. That supports a large change's direction, and not its size. The other quantities are unchecked. No measured shift was compared for Bi.", "limits": "There is no silicon channel, gate metal or fixed charge, and the layer was put at the interface by hand. The potentials have no explicit long-range electrostatics. PET-MAD's energies favour large dipoles more than r²SCAN's do, so it probably exaggerates differences between layers. The slab's free faces can set its gap. The melt's height is fixed by an assumed volume for each oxide, which the added thickness mostly repeats.", "note": "This is one small glass. Its step scatters from glass to glass by 0.6 to 1.2 V, depending on the layer, so only the mean of many is a prediction. A state's shares are as the DFT code divides it among the atoms, and another division would give other shares.", "zero_of_the_shifts": "The blank only adds HfO₂ to HfO₂, which should shift nothing, yet its vacuum step lies 0.26 ± 0.05 V from that of the stack with no layer, for an unknown cause. So the zero of these shifts is unsure by about that much, and those from the blank were mostly more negative than the measured ones.", "threshold_shift_of_all_cells_V": {"mean": -0.705, "standard_error": 0.06, "cells": 126, "mean_from_the_stack_with_no_layer": -0.448}, "r2SCAN": {"vacuum_step_hafnia_less_silica_eV": -1.317, "slab_gap_eV": 3.315, "highest_filled_state_shares": {"O": 0.91, "Si": 0.01, "Hf": 0.01, "La": 0.01, "Bi": 0.06}, "lowest_empty_state_shares": {"O": 0.41, "Si": 0.01, "Hf": 0.02, "La": 0.0, "Bi": 0.55}, "threshold_shift_V": -0.524, "largest_force_left_eV_per_angstrom": 0.048, "dopants": {"Bi": {"effective_coordination_number": 3.2, "oxygen_bond_angstrom": 2.171, "share_of_its_oxygens_on_Si": 0.65, "share_of_its_oxygens_on_Hf": 0.29}, "La": {"effective_coordination_number": 5.04, "oxygen_bond_angstrom": 2.365, "share_of_its_oxygens_on_Si": 0.36, "share_of_its_oxygens_on_Hf": 0.64}}, "Si_O_Si_bridges": 40, "oxygens_on_one_Si": 16, "O_O_bonds": 0}, "structure_from_the_learned_potentials": {"cell_angstrom": [10.5, 10.5, 30.0], "elements": "O Si O Si O O Si Si O Si O Si O O O O Si O O O O Si Si O O O Si O O O O O Si O O O O Si O O O O Si O O Si Si Si O O O Si O O Si O O O O O O Si Si O O O O O Si Si Si Si O Hf O O Hf O O O Hf Hf O O O Hf O Hf O Hf O O Hf O O O O Hf O O O O O Hf Hf O O Hf Hf O O Hf Hf O Hf O O Hf O O O O O O O O Hf O Hf O Hf O O O O O O Hf O O O Hf Hf Hf O O O O La La O O O O Bi Bi O Bi O O Bi Bi O Bi", "tags": "00111000011111000101011110011001010101110110101111110011011000000000001111222222211212111121222212111111212122222222212111122221112212121111211111111111111111111111", "positions_angstrom": [[10.264, 2.8, 5.566], [2.263, 7.018, 7.11], [8.393, 1.284, 12.229], [8.992, 1.119, 10.788], [4.117, 7.998, 10.493], [3.798, 2.827, 8.355], [10.419, 5.594, 7.606], [8.931, 3.667, 6.074], [3.517, 6.931, 6.107], [5.599, 7.475, 10.949], [7.946, 0.341, 9.781], [3.394, 2.995, 9.912], [7.017, 2.804, 14.307], [3.452, 10.063, 12.26], [2.628, 7.058, 8.69], [5.298, 7.05, 7.931], [6.586, 6.3, 8.523], [0.962, 1.546, 15.294], [7.691, 7.498, 8.588], [8.885, 6.344, 10.764], [1.378, 5.684, 6.927], [1.523, 0.018, 15.7], [4.603, 10.276, 15.903], [9.17, 2.569, 10.075], [10.487, 0.435, 10.805], [4.754, 1.205, 6.414], [3.985, 2.627, 6.751], [6.587, 8.723, 10.593], [1.276, 9.368, 14.567], [5.816, 10.239, 8.384], [1.142, 0.468, 6.196], [5.98, 4.963, 19.178], [9.658, 3.0, 8.636], [3.116, 0.375, 15.779], [2.437, 2.69, 6.202], [0.183, 4.902, 12.009], [10.167, 6.987, 8.382], [9.395, 5.904, 12.274], [2.003, 3.81, 10.248], [3.191, 1.499, 10.542], [7.506, 3.908, 5.288], [1.582, 8.625, 10.701], [6.487, 10.179, 9.855], [3.308, 9.922, 7.506], [0.821, 9.983, 17.053], [5.055, 7.336, 6.344], [0.447, 9.595, 10.046], [9.048, 7.37, 9.504], [6.124, 6.155, 10.113], [4.112, 3.481, 15.015], [9.56, 8.767, 10.048], [1.726, 4.757, 11.542], [1.452, 8.335, 6.602], [1.031, 9.946, 8.602], [2.622, 7.481, 10.222], [4.585, 3.741, 10.686], [5.306, 8.948, 6.12], [2.339, 6.235, 11.223], [5.399, 7.301, 12.547], [5.923, 6.235, 5.478], [10.247, 4.506, 8.788], [1.723, 9.815, 7.181], [6.281, 4.722, 6.049], [6.855, 5.044, 7.539], [4.933, 3.802, 6.121], [8.547, 2.899, 7.457], [9.44, 5.187, 6.384], [0.447, 2.175, 8.051], [0.943, 2.064, 6.481], [4.836, 10.209, 7.078], [4.176, 0.846, 11.64], [7.889, 4.212, 14.47], [4.5, 3.351, 17.613], [0.784, 9.411, 19.082], [0.719, 6.399, 24.648], [0.714, 8.841, 24.71], [9.469, 2.453, 24.287], [2.465, 6.448, 22.69], [4.214, 6.398, 24.647], [2.466, 1.2, 22.706], [2.465, 7.694, 24.279], [2.644, 1.293, 20.6], [7.512, 3.148, 17.478], [9.465, 9.173, 22.897], [2.575, 4.177, 12.834], [5.968, 2.453, 24.288], [5.669, 7.582, 18.701], [5.995, 1.096, 20.619], [0.739, 0.342, 20.913], [2.438, 6.808, 20.551], [5.962, 6.452, 22.689], [9.774, 2.928, 19.503], [0.718, 5.035, 23.172], [2.466, 3.918, 22.89], [7.717, 8.841, 24.712], [0.716, 3.597, 24.706], [7.743, 0.006, 21.079], [9.466, 7.696, 24.28], [5.833, 10.467, 19.018], [4.264, 7.81, 20.741], [7.687, 7.712, 20.445], [7.48, 2.442, 20.39], [0.728, 3.668, 17.152], [9.53, 6.834, 20.497], [4.216, 10.287, 23.188], [2.437, 8.115, 18.919], [9.469, 6.448, 22.693], [7.864, 4.08, 19.299], [7.717, 10.289, 23.19], [5.968, 3.923, 22.893], [7.717, 1.155, 24.665], [2.467, 2.45, 24.288], [0.716, 10.287, 23.189], [9.47, 3.919, 22.888], [7.72, 5.035, 23.169], [0.72, 1.154, 24.664], [4.214, 8.839, 24.708], [9.308, 1.26, 20.562], [4.217, 1.153, 24.663], [6.761, 4.92, 15.457], [4.169, 5.298, 21.046], [2.498, 5.435, 18.953], [9.528, 0.185, 18.947], [5.967, 9.177, 22.9], [7.72, 3.598, 24.703], [5.967, 1.204, 22.706], [5.965, 7.695, 24.279], [8.712, 9.908, 14.634], [5.817, 3.066, 16.2], [4.217, 10.444, 21.076], [4.216, 5.034, 23.171], [2.465, 9.173, 22.897], [7.747, 5.244, 21.052], [9.467, 1.2, 22.707], [0.754, 7.991, 20.832], [7.714, 6.4, 24.643], [5.018, 9.417, 14.548], [0.719, 4.334, 19.086], [0.713, 5.371, 20.947], [2.111, 3.0, 19.739], [4.216, 3.596, 24.704], [4.013, 4.064, 19.371], [4.19, 9.172, 19.197], [5.987, 6.551, 20.532], [2.652, 0.121, 19.028], [9.804, 7.202, 13.126], [5.616, 0.506, 10.955], [4.463, 2.438, 20.478], [6.985, 0.455, 13.671], [7.773, 9.113, 18.5], [9.406, 5.413, 18.966], [4.593, 9.135, 17.051], [8.235, 5.034, 13.084], [9.824, 8.036, 18.797], [3.609, 8.359, 13.338], [9.616, 2.346, 16.638], [4.632, 1.817, 12.867], [9.849, 8.279, 15.008], [7.454, 7.949, 16.479], [5.695, 0.988, 15.973], [1.998, 3.499, 15.08], [4.833, 3.923, 12.787], [9.321, 3.823, 15.148], [5.668, 7.077, 16.6]]}, "structure_after_r2SCAN": {"cell_angstrom": [10.5, 10.5, 30.0], "elements": "O Si O Si O O Si Si O Si O Si O O O O Si O O O O Si Si O O O Si O O O O O Si O O O O Si O O O O Si O O Si Si Si O O O Si O O Si O O O O O O Si Si O O O O O Si Si Si Si O Hf O O Hf O O O Hf Hf O O O Hf O Hf O Hf O O Hf O O O O Hf O O O O O Hf Hf O O Hf Hf O O Hf Hf O Hf O O Hf O O O O O O O O Hf O Hf O Hf O O O O O O Hf O O O Hf Hf Hf O O O O La La O O O O Bi Bi O Bi O O Bi Bi O Bi", "tags": "00111000011111000101011110011001010101110110101111110011011000000000001111222222211212111121222212111111212122222222212111122221112212121111211111111111111111111111", "positions_angstrom": [[10.264, 2.8, 5.566], [2.263, 7.018, 7.11], [8.452, 1.245, 12.18], [9.044, 1.1, 10.736], [4.197, 8.058, 10.438], [3.798, 2.827, 8.355], [10.419, 5.594, 7.606], [8.931, 3.667, 6.074], [3.517, 6.931, 6.107], [5.653, 7.503, 10.934], [8.018, 0.323, 9.71], [3.46, 3.021, 9.921], [7.305, 2.829, 14.339], [3.625, 10.104, 12.291], [2.628, 7.058, 8.69], [5.298, 7.05, 7.931], [6.586, 6.3, 8.523], [1.232, 1.585, 15.217], [7.691, 7.498, 8.588], [8.945, 6.352, 10.77], [1.378, 5.684, 6.927], [1.791, 0.067, 15.64], [4.856, 10.321, 15.882], [9.185, 2.572, 10.077], [10.542, 0.439, 10.793], [4.754, 1.205, 6.414], [3.985, 2.627, 6.751], [6.651, 8.746, 10.588], [1.551, 9.392, 14.533], [5.816, 10.239, 8.384], [1.142, 0.468, 6.196], [6.344, 5.042, 19.126], [9.658, 3.0, 8.636], [3.38, 0.431, 15.741], [2.437, 2.69, 6.202], [0.339, 5.007, 12.045], [10.167, 6.987, 8.382], [9.516, 5.968, 12.268], [2.091, 3.863, 10.27], [3.27, 1.547, 10.598], [7.506, 3.908, 5.288], [1.652, 8.65, 10.707], [6.543, 10.193, 9.828], [3.308, 9.922, 7.506], [1.135, 10.04, 17.015], [5.055, 7.336, 6.344], [0.49, 9.584, 10.056], [9.059, 7.376, 9.504], [6.151, 6.162, 10.114], [4.413, 3.563, 14.956], [9.606, 8.754, 10.071], [1.872, 4.817, 11.568], [1.452, 8.335, 6.602], [1.031, 9.946, 8.602], [2.703, 7.519, 10.213], [4.69, 3.765, 10.633], [5.306, 8.948, 6.12], [2.495, 6.286, 11.242], [5.458, 7.288, 12.521], [5.923, 6.235, 5.478], [10.247, 4.506, 8.788], [1.723, 9.815, 7.181], [6.281, 4.722, 6.049], [6.855, 5.044, 7.539], [4.933, 3.802, 6.121], [8.547, 2.899, 7.457], [9.44, 5.187, 6.384], [0.447, 2.175, 8.051], [0.943, 2.064, 6.481], [4.836, 10.209, 7.078], [4.31, 0.896, 11.648], [8.14, 4.253, 14.464], [4.774, 3.467, 17.556], [1.151, 9.494, 19.045], [1.107, 6.488, 24.599], [1.102, 8.93, 24.661], [9.856, 2.542, 24.238], [2.852, 6.538, 22.64], [4.602, 6.487, 24.598], [2.854, 1.29, 22.656], [2.853, 7.784, 24.23], [3.021, 1.374, 20.548], [7.819, 3.186, 17.454], [9.853, 9.262, 22.848], [2.772, 4.234, 12.827], [6.356, 2.542, 24.238], [6.045, 7.663, 18.65], [6.373, 1.171, 20.573], [1.116, 0.416, 20.866], [2.803, 6.885, 20.505], [6.35, 6.542, 22.64], [10.136, 3.024, 19.505], [1.106, 5.125, 23.122], [2.854, 4.008, 22.841], [8.104, 8.93, 24.663], [1.104, 3.687, 24.657], [8.119, 0.084, 21.027], [9.853, 7.786, 24.231], [6.208, 10.539, 18.973], [4.641, 7.885, 20.699], [8.058, 7.782, 20.396], [7.846, 2.514, 20.334], [1.024, 3.68, 17.124], [9.903, 6.899, 20.446], [4.604, 10.377, 23.139], [2.803, 8.197, 18.89], [9.856, 6.538, 22.644], [8.228, 4.153, 19.251], [8.105, 10.378, 23.141], [6.355, 4.013, 22.843], [8.105, 1.245, 24.616], [2.854, 2.54, 24.239], [1.104, 10.377, 23.139], [9.858, 4.008, 22.839], [8.107, 5.124, 23.12], [1.107, 1.243, 24.615], [4.602, 8.928, 24.659], [9.68, 1.342, 20.52], [4.605, 1.242, 24.614], [7.027, 4.968, 15.465], [4.548, 5.377, 20.999], [2.849, 5.52, 18.904], [9.891, 0.275, 18.901], [6.355, 9.266, 22.851], [8.107, 3.687, 24.653], [6.354, 1.294, 22.656], [6.353, 7.784, 24.23], [8.997, 10.002, 14.725], [6.101, 3.121, 16.187], [4.596, 10.523, 21.027], [4.604, 5.124, 23.122], [2.853, 9.263, 22.848], [8.13, 5.318, 20.997], [9.855, 1.289, 22.658], [1.123, 8.065, 20.795], [8.102, 6.49, 24.594], [5.242, 9.428, 14.539], [1.077, 4.402, 19.034], [1.081, 5.447, 20.901], [2.477, 3.09, 19.722], [4.603, 3.685, 24.655], [4.359, 4.147, 19.337], [4.555, 9.253, 19.165], [6.356, 6.625, 20.478], [3.022, 0.206, 18.979], [9.858, 7.29, 13.119], [5.713, 0.565, 10.906], [4.84, 2.501, 20.39], [7.213, 0.455, 13.738], [8.143, 9.191, 18.48], [9.775, 5.488, 18.901], [4.894, 9.195, 17.037], [8.385, 5.061, 13.063], [10.195, 8.112, 18.76], [3.729, 8.413, 13.378], [9.904, 2.398, 16.552], [4.804, 1.874, 12.854], [10.067, 8.31, 15.016], [7.833, 7.981, 16.415], [5.941, 1.033, 15.952], [2.303, 3.547, 15.041], [5.062, 3.964, 12.703], [9.603, 3.915, 15.104], [6.03, 7.143, 16.55]]}, "run_times": ["melt and quench of 2 cells with the learned potential PET-MAD, 64 runs (164 atoms): 2,636 to 8,797 s each on 4 vCPUs (AMD EPYC, Intel Xeon).", "r²SCAN relaxation, 127 runs (164 atoms): 116 to 1,249 s each on 16 vCPUs (AMD EPYC, Intel Xeon).", "HSE06 single point, 4 runs (164 atoms): 659 to 1,110 s each on 16 vCPUs (Intel Xeon)."]}